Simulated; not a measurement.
{"formula": "Sr2Ca6RhAu", "space_group": "Fm-3m", "property": "electric field gradients and quadrupole couplings", "method": {"name": "r²SCAN", "program": "dft", "known_error": "In our tests on 74 crystals, 83 quadrupole couplings of various elements lay typically 10% from the measured ones, and within 25% four times in five, though small ones can be far off."}, "notes": ["The gradients are for atoms at rest. Vzz is the tensor's principal value of largest size. A coupling is the size of eQVzz/h, for the isotope's tabulated quadrupole moment Q (Stone, IAEA, INDC(NDS)-0833, 2021).", "Spin–orbit coupling is left out, which can move the gradients at and beside Au. In our tests it moved some heavy elements' by next to nothing, and Bi's in Bi₂Se₃ by over half."], "values": {"sites": {"Sr": {"Vzz_1e21_V_per_m2": 0.0}, "Ca": {"Vzz_1e21_V_per_m2": -3.78, "asymmetry": 0.0, "Vzz_axis": "along ⟨100⟩ (along its bonds to Au and Rh)", "isotope": "43Ca", "quadrupole_coupling_size_MHz": 3.73, "highest_NQR_line_MHz": 0.799}, "Rh": {"Vzz_1e21_V_per_m2": 0.0}, "Au": {"Vzz_1e21_V_per_m2": 0.0}}}, "structure": {"cell": {"a": 11.508}, "sites": [["Sr", "8c", 0.25, 0.25, 0.25], ["Ca", "24e", 0.2424, 0, 0], ["Rh", "4a", 0, 0, 0], ["Au", "4b", 0.5, 0.5, 0.5]], "relaxed_in": "r²SCAN", "starting_structure": "a calculated one from the Alexandria database"}, "ground_state": {"method": "r²SCAN", "program": "dft", "energy_above_hull_meV_per_atom": 26, "magnetic_order": "none"}, "notes_on_the_results": {"notes": ["Among the atoms of Ca, Vzz lies along 3 different directions."]}, "run_times": {"this_property": ["r²SCAN single point with electric field gradients (10 atoms, 10×10×10 k-mesh): 9 s on 16 vCPUs (AMD EPYC).", "r²SCAN single point with electric field gradients (10 atoms, 8×8×8 k-mesh): 14 s on 4 vCPUs (AMD EPYC).", "Together these used 3.3 vCPU-minutes."]}}